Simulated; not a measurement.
{"formula": "Zn2Ga10Sn", "space_group": "Fmmm", "property": "orbital make-up of the electronic states", "method": {"name": "r²SCAN, with Löwdin's projections of the states", "program": "our DFT code", "known_error": "In our tests on 61 crystals, our DFT code and VASP agreed within 0.05 eV on a centre and 1 point on a share nine times in ten, but another choice of orbitals often changes a share by 10 to 60% of itself, and typically moves a centre by 0.1 eV, or by 0.3 for an early metal's d and 0.7 for a metal's p."}, "notes": ["Our DFT code projects the states on free atoms' orbitals, made orthogonal by Löwdin's method, and our own script averages over energy, so counts and shares are approximate.", "A shell's centre is the mean energy of the middle 80% of its filled states, over all its element's atoms, and its marks are the means around their 10% and 90% points. Its count includes its share of the bonds, so a formally empty shell has one too.", "In our tests against measurement (in arXiv:1505.05245 and arXiv:2007.11150), r²SCAN put the d states of Zn and Cd 1.6 to 3.2 eV too high.", "Energies are from the Fermi level, and states are counted down to −17 eV. A shell may have gaps between its marks, so its centre is a mean and needn't be a level. Weight in a distant band can pull a mark far out, and the centre too.", "Densities of states are of both spins, and are converged to about 5%, except beside narrow peaks and in dips. Those at the Fermi level are averaged over about 0.1 eV, so beside a steep edge they take in its tail.", "The rest of the states lies in shells that aren't named, such as most elements' outer s, or in no orbital, as between the atoms. Most metals' empty p shells aren't projected on, so their neighbours' counts and shares take in part of that weight.", "These states are calculated without spin–orbit coupling, which would split Sn 5p.", "The remaining notes are on the crystal's structure and ground state.", "r²SCAN puts grey tin, the reference for Sn, about 0.1 eV per atom too far below white tin, the metal (against the real difference in Mehl et al., arXiv:2010.07168). So a metal's formation energy can be about 0.1 eV too high for each Sn atom, as our fit to measured intermetallics also finds, with a wide scatter. That changes its energy above the hull only where elemental Sn is a competing phase."], "caution": "The crystal's structure or ground state is in some doubt; see the notes after the results.", "values": {"filled_shells": {"Zn 3d": {"electrons_per_atom": 10.0, "centre_eV": -7.87, "lower_mark_eV": -8.4, "upper_mark_eV": -7.4}, "Ga 4s": {"electrons_per_atom": 1.2, "centre_eV": -5.62, "lower_mark_eV": -10.2, "upper_mark_eV": -1.2}, "Ga 4p": {"electrons_per_atom": 2.0, "centre_eV": -4.3, "lower_mark_eV": -9.2, "upper_mark_eV": -0.7}, "Sn 5s": {"electrons_per_atom": 1.7, "centre_eV": -6.23, "lower_mark_eV": -9.3, "upper_mark_eV": -1.8}, "Sn 5p": {"electrons_per_atom": 2.3, "centre_eV": -2.9, "lower_mark_eV": -7.7, "upper_mark_eV": -0.5}}, "states_at_the_fermi_level_per_eV_per_atom": 0.37, "mean_states_per_eV_per_atom_in_ranges_from_the_fermi_level": {"−1.5 to 0 eV": 0.36, "−0.3 to 0 eV": 0.38, "0 to 0.3 eV": 0.38, "0 to 1.5 eV": 0.38}, "shares_at_the_fermi_level_percent": {"Ga 4p": 58, "Ga 4s": 22, "Sn 5p": 8, "Sn 5s": 2, "the rest": 10}, "states_at_the_fermi_level_per_eV_per_atom_of_its_element": {"Zn 3d": 0.012, "Ga 4s": 0.11, "Ga 4p": 0.28, "Sn 5s": 0.09, "Sn 5p": 0.4}}, "structure": {"cell": {"a": 5.044, "b": 11.743, "c": 16.417}, "sites": [["Zn", "8e", 0.25, 0.25, 0], ["Ga", "8d", 0.25, 0, 0.25], ["Ga", "16m", 0, 0.109, 0.3949], ["Ga", "16m", 0, 0.1824, 0.1749], ["Sn", "4a", 0, 0, 0]], "relaxed_in": "r²SCAN", "starting_structure": "a calculated one from the Alexandria database"}, "ground_state": {"method": "r²SCAN", "program": "our DFT code", "energy_above_hull_meV_per_atom": 165, "magnetic_order": "none"}, "notes_on_the_results": {"notes": ["Within 1.5 eV of the Fermi level the density of states, per eV and atom and averaged over about 0.1 eV, is highest (0.41) at +0.95 eV. Within 1.5 eV of the Fermi level it is lowest (0.33) at −1.35 eV.", "The remaining notes are on the crystal's structure and ground state.", "The crystal's relaxation moved far from the starting structure."]}, "run_times": {"this_property": ["Our DFT code, r²SCAN single point with density of states (13 atoms, 8×8×8 k-mesh, 15×15×15 k-mesh for the density of states): 46 s on 16 vCPUs (AMD EPYC)."]}}